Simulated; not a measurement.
{"formula": "MgNi2", "space_group": "P6_3/mmc", "property": "magnetic ground state among collinear orders", "method": {"name": "r²SCAN", "program": "dft", "known_error": "On metals of V to Ni other than oxides and halides in our tests, it told rightly whether a magnet has a net moment or is an antiferromagnet in 82 of 96, made strong magnets' net moments 14% too large on average, and gave moments to 13 of 22 that have no magnetic order. Its competing phases and elements may have used any of our builds. Put on one zero, their energies agreed within 0.13 meV per atom in nine of ten, but about one magnetic run in fifty ended in another state."}, "notes": ["The moments are spins alone, and a site's is that within a sphere whose radius is about 0.4 of its atom's shortest bond.", "A label such as Ni1 counts that element's sites, in the structure's order.", "Moments that are too large can reverse the polarisation's sign, as they do in iron.", "A crystal with this formula and space group has been made, but this one began from another, predicted structure, and needn't have the same arrangement of atoms.", "In our tests r²SCAN made most magnetic metals' net moments too large, a few by over half. A weak moment can be several times too large, and even a large one may not be real."], "caution": "Some of these results are doubtful; see the notes after them.", "structure": {"cell": {"a": 4.778, "c": 7.788}, "sites": [["Mg", "4f", "1/3", "2/3", 0.0638], ["Ni", "2a", 0, 0, 0], ["Ni", "6h", 0.8306, 0.6612, 0.25]], "relaxed_in": "r²SCAN", "starting_structure": "a calculated one from the Alexandria database"}, "values": {"magnetic_order": "ferromagnetic", "kind_of_order_is_decided_in_this_method": false, "net_moment_μB_per_formula_unit": 0.72, "magnetisation_T": 0.22, "site_moments_μB": {"Ni1": 0.52, "Ni2": 0.39}, "spin_polarisation_at_fermi_level_percent": -57, "list_of_orders": [{"order": "parallel spins", "energy_meV_per_magnetic_atom": 0}, {"order": "spins opposed in half of the Ni1–Ni2 pairs at 4.12 Å (0.3 μB on only 3/4 of the Ni)", "energy_meV_per_magnetic_atom": 3.2}, {"order": "no moments", "energy_meV_per_magnetic_atom": 6.3}]}, "ground_state": {"method": "r²SCAN", "program": "dft", "energy_above_hull_meV_per_atom": 0}, "notes_on_the_results": {"notes": ["By their coarse meshes of k-points, the list's energies can be several meV off.", "The polarisation is averaged over about 0.1 eV, and is negative since it favours the minority spin.", "The magnetic order is undecided, since the lowest states are too close to rank with confidence. One of them has opposed spins and no net moment, and the values are for another. DFT often gives a metal weak moments that the real one lacks, so this one's may not be real.", "This is the lowest state found from 26 collinear starts. The list's distances and energies, per Ni, are from rougher runs with fewer k-points, on the structure relaxed from parallel spins. With the two compared states relaxed and with the full k-points, the best other state lies 1.8 meV per Ni higher."]}}